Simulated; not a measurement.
{"formula": "RbBi(SeO4)2", "space_group": "R-3", "property": "effective masses", "method": {"name": "r²SCAN without spin–orbit coupling or phonons, as the bare bands' conductivity masses, averaged over each edge's carriers at 300 K", "program": "The DFT code and BoltzTraP2 26.3.1"}, "notes": ["A carrier's mass is the harmonic mean over directions.", "The distance to the next band is the least at one k-point, among the states within 0.1 eV of the edge.", "Spin–orbit coupling on its heavy atoms can change the masses markedly.", "Coordinates of k are in the reciprocal axes of the conventional cell.", "The remaining notes are on the crystal's structure and ground state.", "With spin–orbit coupling a gap in r²SCAN is usually too narrow, so it needn't be nearer the real one than the gap without."], "caution": "Some of these results are doubtful; see the notes after them.", "values": {"electron_mass_mₑ": 0.67, "electron_masses_by_direction_mₑ": {"in the ab plane": 0.57, "along c": 1.0}, "electron_density_of_states_mass_mₑ": 0.67, "effective_density_of_conduction_states_at_300_K_per_cm3": 1.4e+19, "conduction_bottom_at": "zone-boundary point k = (0, 0, 1.5)", "distance_to_the_next_conduction_band_eV": 1.26, "hole_mass_mₑ": 5.4, "hole_masses_by_direction_mₑ": {"in the ab plane": 5.0, "along c": 6.5}, "hole_density_of_states_mass_mₑ": 12, "effective_density_of_valence_states_at_300_K_per_cm3": 1.1e+21, "valence_top_at": "near k = (0.33, −0.24, 0.44)", "distance_to_the_next_valence_band_eV": 0.44}, "structure": {"cell": {"a": 5.299, "c": 24.871}, "sites": [["Rb", "3a", 0, 0, 0], ["Bi", "3b", 0, 0, 0.5], ["Se", "6c", 0, 0, 0.2464], ["O", "6c", 0, 0, 0.3114], ["O", "18f", -0.0042, 0.2918, 0.2231]], "relaxed_in": "r²SCAN", "starting_structure": "a calculated one from the Alexandria database"}, "ground_state": {"method": "r²SCAN", "program": "dft", "energy_above_hull_meV_per_atom": 16, "magnetic_order": "none"}, "notes_on_the_results": {"notes": ["The remaining notes are on the crystal's structure and ground state.", "The crystal lies 16 meV per atom above another structure of this formula, one built by analogy with a form of RbLaSe₂O₈, in space group P2_1/c.", "Without spin–orbit coupling, a wide gap in r²SCAN of an oxide of Bi is typically within about 10% of the measured edge of absorption."], "on_the_method": {"known_error": "We have no test on bands as narrow as its holes', whose masses depend strongly on the functional, and whose real carriers often hop as small polarons."}}, "run_times": {"this_property": ["r²SCAN single point with band energies, 2 runs (12 atoms, 49 k-points): 6 s (bands at 1 k-point) and 12 s (bands at 46 k-points) on 4 vCPUs (Intel Xeon).", "r²SCAN single point with band energies, 4 runs (12 atoms, 49 k-points): from 5 s (bands at 87 k-points) to 17 s (bands at 320 k-points) on 16 vCPUs, summing to 35 s.", "BoltzTraP2, band interpolation and Boltzmann transport (12 atoms, 2 bands, 378 irreducible k-points): 6 s on 4 vCPUs (Intel Xeon).", "Together these used 11 vCPU-minutes."]}}